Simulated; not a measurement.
{"formula": "La3In2Sn", "space_group": "P-3m1", "property": "Bader charges", "method": {"name": "r²SCAN, with Bader's analysis of the density", "program": "our DFT code", "known_error": "In our tests on over 100 crystals, our DFT code's and VASP's mean charges of an element differed by 0.01 e in the median, and by about 0.3 e at most, in perchlorates, where our DFT code's match a calculation with all the electrons."}, "notes": ["A Bader charge is not an oxidation state: in a salt it's usually smaller, and in an alloy it also counts how the atoms share the space.", "Our own script averages the atoms' charges, and gives any maximum of the density on a bond between two like atoms of a non-metal or metalloid to those atoms.", "Electrons between the atoms, as in an electride, count as an atom's unless the density has a maximum there.", "The values leave out spin–orbit coupling."], "values": {"mean_charges_e": {"La": 1.22, "In": -1.04, "Sn": -1.6}, "mean_basin_volumes_Å3": {"La": 26.0, "In": 34.7, "Sn": 38.5}}, "structure": {"cell": {"a": 5.587, "c": 6.883}, "sites": [["La", "1a", 0, 0, 0], ["La", "2d", "1/3", "2/3", 0.3612], ["In", "2d", "1/3", "2/3", 0.8609], ["Sn", "1b", 0, 0, 0.5]], "relaxed_in": "r²SCAN", "starting_structure": "a calculated one from the Alexandria database"}, "ground_state": {"method": "r²SCAN", "program": "our DFT code", "energy_above_hull_meV_per_atom": 74, "magnetic_order": "none"}, "run_times": {"this_property": ["Our DFT code, r²SCAN single point with Bader charges (6 atoms, 525 k-points): 17 s on 4 vCPUs (AMD EPYC)."]}}